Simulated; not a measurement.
{"formula": "MgPdF6", "space_group": "R-3", "property": "relaxed structure and formation energy", "method": {"name": "r²SCAN", "program": "dft", "known_error": "On oxides and halides in our tests, it missed measured formation enthalpies by 0.07 eV per atom and volumes by 1% on average. Its competing phases and elements may have used one too. Put on one zero, their energies agreed within 0.13 meV per atom in nine of ten, but about one magnetic run in fifty ended in another state."}, "notes": ["A learned potential took the relaxation's first steps, and DFT finished it. No distortion of lower symmetry was looked for, except any that an order of spins or orbitals brings, so the crystal may be unstable against one.", "The hull is built from a list of measured and predicted phases of these elements, in the same method. Most of those were relaxed by a learned potential and then loosely by DFT, which in a few left the potential's cell as it was.", "In our tests the cohesive energies of 22 transition metals missed by 0.4 eV per atom on average, and a compound carries its elements' errors in proportion.", "The formation energy is relative to hcp Mg, fcc Pd (ferromagnetic in r²SCAN, unlike the real metal; the moments lower that metal by about 10 meV per Pd atom) and F₂ molecules.", "Our list of phases has no other structure of this formula, so none was compared.", "In our tests on compounds of Rh, Ir, Pd, Pt or Au with oxygen or a halogen, the gap in r²SCAN was typically 30 to 50% narrower than HSE06's, which may itself be too wide."], "structure": {"cell": {"a": 4.953, "c": 13.546}, "sites": [["Mg", "3a", 0, 0, 0], ["Pd", "3b", 0, 0, 0.5], ["F", "18f", 0.009, 0.3634, 0.2488]], "relaxed_in": "r²SCAN", "before_relaxation": {"source": "a measured one from the Crystallography Open Database", "space_group": "R-3", "cell": {"a": 4.98, "c": 13.48}, "sites": [["Mg", "3a", 0, 0, 0], ["Pd", "3b", 0, 0, 0.5], ["F", "18f", 0.0143, 0.3657, 0.2417]]}}, "values": {"formation_energy_eV_per_atom": -2.359, "energy_above_hull_meV_per_atom": 0, "cohesive_energy_eV_per_atom": 3.74, "band_gap_eV": 2.45, "gap_is_direct": true, "least_direct_gap_eV": 2.45, "density_g_per_cm3": 4.24, "volume_Å3_per_atom": 11.99, "magnetic_order": "none", "dimensions_of_bonding": 3, "is_polar": false, "nearest_neighbours_Å": {"Pd–F": 1.91, "Mg–F": 1.99}, "neighbours": {"Mg": "6 F at 1.99 Å [MgF₆ octahedron]", "Pd": "6 F at 1.91 Å [PdF₆ octahedron]", "F": "1 Pd at 1.91 Å and 1 Mg at 1.99 Å"}, "shortest_distances_of_other_pairs_Å": {"Mg–Pd": 3.64}, "lowest_mixture_of_other_formulas": [{"formula": "PdF4", "space_group": "I4_1md", "share_of_atoms": 0.625, "formation_energy_eV_per_atom": -1.362, "structure_is_from": "the Materials Project"}, {"formula": "MgF2", "space_group": "P4_2/mnm", "share_of_atoms": 0.375, "formation_energy_eV_per_atom": -3.835, "structure_is_from": "the Materials Project"}], "energy_above_that_mixture_meV_per_atom": -69}, "measured": ["Measured at an unlisted temperature: a = 4.980 Å and c = 13.480 Å (Henkel and Hoppe, Zeitschrift für anorganische und allgemeine Chemie 359, 160, 1968; COD 1537398). The relaxed volume is 0.6% smaller. In the measured cell, the relaxed fractional coordinates put every atom within 0.10 Å of its measured place. One Mg atom's 6 nearest F in the measured crystal lie at a mean of 2.07 Å, and in the relaxed one the same atoms lie at a mean of 1.99 Å. One Pd atom's 6 nearest F in the measured crystal lie at a mean of 1.85 Å, and in the relaxed one the same atoms lie at a mean of 1.91 Å. Either the calculation or the measurement may be at fault, since published coordinates are often much less sure than the cell.", "Measured: density 4.21 g/cm³ (LiSbF6 type, X-ray).", "Measured: volume 12.06 Å³/atom (diffraction)."], "notes_on_the_results": {"notes": ["Through its 6 F, Mg shares corners with 6 Pd. Through its 6 F, Pd shares corners with 6 Mg.", "The relaxed crystal is itself among the listed phases, one from the Materials Project, and the Materials Project or the COD lists a sample in its space group.", "No moments survive from a start with parallel spins.", "The band gap is direct, at the zone-boundary point k = (0, 0.5, 1). Here k is in the reciprocal axes of the conventional cell."]}, "run_times": {"relaxation_and_ground_state": ["r²SCAN single point, 2 runs (8 atoms): 6 s (100 k-points, spin-polarised) and 7 s (432 k-points) on 4 vCPUs (AMD EPYC).", "r²SCAN relaxation (8 atoms, 100 k-points, 6 steps): 8 s on 4 vCPUs (AMD EPYC).", "r²SCAN single point with band energies, 3 runs (8 atoms, 100 k-points): from 6 s (bands at 30 k-points) to 8 s (bands at 138 k-points) on 4 vCPUs (AMD EPYC), summing to 20 s.", "Together these used 2.7 vCPU-minutes."]}}